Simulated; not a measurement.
{"formula": "C12H8FN2O2V", "space_group": "P-1", "property": "electric field gradients and quadrupole couplings", "method": {"name": "r²SCAN+rVV10", "program": "dft", "known_error": "In our tests on 74 crystals, 83 quadrupole couplings of various elements lay typically 10% from the measured ones, and within 25% four times in five, though small ones can be far off."}, "notes": ["The gradients are for atoms at rest. Vzz is the tensor's principal value of largest size. A coupling is the size of eQVzz/h, for the isotope's tabulated quadrupole moment Q (Stone, IAEA, INDC(NDS)-0833, 2021). A site's number counts its element's sites in the structure's order.", "Our tests had no ²H, and no ¹⁴N in a molecule. Where water or a CH₃, NH₃ or NH₄ group turns, a measured coupling is an average, and can be far smaller.", "The remaining notes are on the crystal's structure and ground state.", "In a crystal of molecules, the gap in r²SCAN+rVV10 was typically 35 to 45% narrower than by G₀W₀ in our tests."], "caution": "Some of these results are doubtful; see the notes after them.", "structure": {"cell": {"a": 7.756, "b": 8.356, "c": 9.115, "alpha": 113.25, "beta": 102.81, "gamma": 98.71}, "sites": [["N", "2i", 0.1813, 0.1974, 0.3822], ["N", "2i", 0.255, 0.9262, 0.1583], ["H", "2i", 0.1027, 0.4682, 0.7316], ["H", "2i", 0.1087, 0.4345, 0.4471], ["H", "2i", 0.1843, 0.2326, 0.8195], ["H", "2i", 0.2865, 0.9455, 0.746], ["H", "2i", 0.2967, 0.8067, 0.9293], ["H", "2i", 0.3707, 0.6972, 0.5408], ["H", "2i", 0.3902, 0.5565, 0.9758], ["H", "2i", 0.3974, 0.5388, 0.2445], ["V", "2i", 0.1766, 0.1463, 0.1219], ["C", "2i", 0.1406, 0.3539, 0.6497], ["C", "2i", 0.1418, 0.3359, 0.4902], ["C", "2i", 0.1844, 0.2245, 0.6978], ["C", "2i", 0.2221, 0.0687, 0.4274], ["C", "2i", 0.228, 0.0758, 0.5853], ["C", "2i", 0.263, 0.9226, 0.3065], ["C", "2i", 0.281, 0.9366, 0.6231], ["C", "2i", 0.3014, 0.7978, 0.0453], ["C", "2i", 0.3144, 0.7862, 0.3457], ["C", "2i", 0.3241, 0.7984, 0.5082], ["C", "2i", 0.3538, 0.6568, 0.0734], ["C", "2i", 0.3587, 0.6486, 0.222], ["O", "2i", 0.1004, 0.0239, 0.914], ["O", "2i", 0.3888, 0.2512, 0.1692], ["F", "2i", 0.0686, 0.3307, 0.1641]], "relaxed_in": "r²SCAN+rVV10", "starting_structure": "a measured one from the Crystallography Open Database"}, "values": {"sites": {"N1": {"Vzz_1e21_V_per_m2": -6.6, "asymmetry": 0.11, "isotope": "14N", "quadrupole_coupling_size_MHz": 3.26, "highest_NQR_line_MHz": 2.54}, "N2": {"Vzz_1e21_V_per_m2": -5.36, "asymmetry": 0.1, "isotope": "14N", "quadrupole_coupling_size_MHz": 2.65, "highest_NQR_line_MHz": 2.05}, "H1": {"Vzz_1e21_V_per_m2": 2.75, "asymmetry": 0.06, "isotope": "2H", "quadrupole_coupling_size_MHz": 0.19, "highest_NQR_line_MHz": 0.146}, "H2": {"Vzz_1e21_V_per_m2": 2.81, "asymmetry": 0.05, "isotope": "2H", "quadrupole_coupling_size_MHz": 0.194, "highest_NQR_line_MHz": 0.148}, "H3": {"Vzz_1e21_V_per_m2": 2.74, "asymmetry": 0.04, "isotope": "2H", "quadrupole_coupling_size_MHz": 0.19, "highest_NQR_line_MHz": 0.144}, "H4": {"Vzz_1e21_V_per_m2": 2.8, "asymmetry": 0.07, "isotope": "2H", "quadrupole_coupling_size_MHz": 0.194, "highest_NQR_line_MHz": 0.148}, "H5": {"Vzz_1e21_V_per_m2": 2.84, "asymmetry": 0.07, "isotope": "2H", "quadrupole_coupling_size_MHz": 0.196, "highest_NQR_line_MHz": 0.151}, "H6": {"Vzz_1e21_V_per_m2": 2.81, "asymmetry": 0.06, "isotope": "2H", "quadrupole_coupling_size_MHz": 0.194, "highest_NQR_line_MHz": 0.149}, "H7": {"Vzz_1e21_V_per_m2": 2.91, "asymmetry": 0.06, "isotope": "2H", "quadrupole_coupling_size_MHz": 0.201, "highest_NQR_line_MHz": 0.154}, "H8": {"Vzz_1e21_V_per_m2": 2.68, "asymmetry": 0.05, "isotope": "2H", "quadrupole_coupling_size_MHz": 0.185, "highest_NQR_line_MHz": 0.141}, "V": {"Vzz_1e21_V_per_m2": -6.54, "asymmetry": 0.89, "Vzz_axis": "at 43° to its shortest bond (to O)", "isotope": "51V", "quadrupole_coupling_size_MHz": 8.22, "highest_NQR_line_MHz": 1.61}, "C1": {"Vzz_1e21_V_per_m2": 3.04, "asymmetry": 0.17}, "C2": {"Vzz_1e21_V_per_m2": 3.25, "asymmetry": 0.69}, "C3": {"Vzz_1e21_V_per_m2": 4.01, "asymmetry": 0.16}, "C4": {"Vzz_1e21_V_per_m2": -2.25, "asymmetry": 0.9}, "C5": {"Vzz_1e21_V_per_m2": 2.85, "asymmetry": 0.12}, "C6": {"Vzz_1e21_V_per_m2": -2.34, "asymmetry": 0.83}, "C7": {"Vzz_1e21_V_per_m2": 3.08, "asymmetry": 0.39}, "C8": {"Vzz_1e21_V_per_m2": 3.48, "asymmetry": 0.75}, "C9": {"Vzz_1e21_V_per_m2": 2.73, "asymmetry": 0.15}, "C10": {"Vzz_1e21_V_per_m2": 2.9, "asymmetry": 0.38}, "C11": {"Vzz_1e21_V_per_m2": 2.79, "asymmetry": 0.17}, "C12": {"Vzz_1e21_V_per_m2": 4.16, "asymmetry": 0.16}, "O1": {"Vzz_1e21_V_per_m2": 4.08, "asymmetry": 0.64, "isotope": "17O", "quadrupole_coupling_size_MHz": 2.53, "highest_NQR_line_MHz": 0.709}, "O2": {"Vzz_1e21_V_per_m2": 4.18, "asymmetry": 0.15, "isotope": "17O", "quadrupole_coupling_size_MHz": 2.59, "highest_NQR_line_MHz": 0.772}, "F": {"Vzz_1e21_V_per_m2": 7.95, "asymmetry": 0.26}}}, "ground_state": {"method": "r²SCAN+rVV10", "program": "dft", "energy_above_hull_meV_per_atom": 202, "magnetic_order": "none"}, "notes_on_the_results": {"notes": ["By Löwdin's projections, V's d orbitals hold 3.25 electrons, and dxy + dx²−y² − (dxz + dyz)/2 − dz² is −0.23, with z along the axis of Vzz. These counts move charge from anions to cations, so they compare only between sites with like neighbours, and to about 0.03 electron. A positive imbalance makes Vzz more positive, but uneven p orbitals, which aren't counted, often outweigh it.", "Where the asymmetry is near 1, Vzz's sign and axis say little."]}, "run_times": {"this_property": ["r²SCAN+rVV10 single point with electric field gradients (52 atoms, 80 k-points): 42 s on 16 vCPUs (Intel Xeon).", "r²SCAN+rVV10 single point (52 atoms, 80 k-points): 22 s on 16 vCPUs (AMD EPYC).", "Together these used 17 vCPU-minutes."]}}